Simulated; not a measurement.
{"formula": "CoAuZn5", "space_group": "P4/mmm", "property": "relaxed structure and formation energy", "method": {"name": "r²SCAN", "program": "dft", "known_error": "On magnetic metals in our tests, it missed measured formation enthalpies by 0.08 eV per atom and volumes by 2% on average. Its competing phases and elements may have used any of our builds. Put on one zero, their energies agreed within 0.13 meV per atom in nine of ten, but about one magnetic run in fifty ended in another state."}, "notes": ["A learned potential took the relaxation's first steps, and DFT finished it. No distortion of lower symmetry was looked for, except any that an order of spins or orbitals brings, so the crystal may be unstable against one.", "The values with spin–orbit coupling rest on a further run, with no atom moved and the spins started along c. All the others leave it out.", "The hull is built from a list of measured and predicted phases of these elements, in the same method. Most of those were relaxed by a learned potential and then loosely by DFT, which in a few left the potential's cell as it was.", "In our tests the cohesive energies of 22 transition metals missed by 0.4 eV per atom on average, and a compound carries its elements' errors in proportion.", "The states at the Fermi level are averaged over about 0.1 eV.", "A label such as Zn1 counts that element's sites, in the structure's order.", "The formation energy is relative to ferromagnetic fcc Co (lower in r²SCAN than its usual form), fcc Au and hcp Zn.", "Our list of phases has no other structure of this formula, so none was compared.", "r²SCAN puts the magnetic metals Cr, Fe and Co too low in energy beside many of their compounds, so one that has been made can seem unstable, most of all where that element is among its competing phases. In our tests, the formation energies of CoSb, Co₂P, Zr₂Co, HfCo₂, FeGe, FeSi and Cr₃Si lay about 0.1 to 0.2 eV per atom above measured ones, but those of Pt's alloys with Cr or Fe (CrPt₃, FePt, FePt₃ and Fe₃Pt) lay about as far below.", "r²SCAN can give a metal moments that are too large, or that the real one lacks, and can choose the wrong order."], "values": {"formation_energy_eV_per_atom": -0.053, "energy_above_hull_meV_per_atom": 79, "cohesive_energy_eV_per_atom": 2.27, "band_gap_eV": 0.0, "states_at_fermi_level_per_eV_per_atom": 0.36, "unenhanced_sommerfeld_coefficient_mJ_per_K2_per_mol_of_atoms": 0.86, "density_g_per_cm3": 9.39, "volume_Å3_per_atom": 14.72, "magnetic_order": "antiferromagnetic", "kind_of_order_is_decided_in_this_method": true, "net_moment_μB_per_formula_unit": 0.0, "formation_energy_with_spin_orbit_eV_per_atom": -0.058, "band_gap_with_spin_orbit_eV": 0.0, "states_at_fermi_level_with_spin_orbit_per_eV_per_atom": 0.35, "dimensions_of_bonding": 3, "is_polar": false, "nearest_neighbours_Å": {"Co–Zn": 2.58, "Zn–Zn": 2.58, "Au–Zn": 2.66}, "neighbours": {"Co": "12 Zn (4 at 2.58 and 8 at 2.67 Å) [cuboctahedron]", "Au": "8 Zn at 2.66 Å", "Zn1": "4 Co at 2.58 Å and 8 Zn at 2.67 Å [cuboctahedron]", "Zn2": "6 Zn (4 at 2.58 and 2 at 2.67 Å), 2 Au at 2.66 Å and 2 Co at 2.67 Å"}, "shortest_distances_of_other_pairs_Å": {"Co–Co": 3.64, "Au–Au": 3.64}, "lowest_mixture_of_other_formulas": [{"formula": "AuZn3", "space_group": "Pm-3n", "share_of_atoms": 0.571, "formation_energy_eV_per_atom": -0.18, "structure_is_from": "the Materials Project"}, {"formula": "Co2Zn3", "space_group": "P4_132", "share_of_atoms": 0.312, "formation_energy_eV_per_atom": -0.069, "structure_is_from": "our own calculations"}, {"formula": "Co2Zn11", "space_group": "I-43m", "share_of_atoms": 0.116, "formation_energy_eV_per_atom": -0.065, "structure_is_from": "the Materials Project"}], "energy_above_that_mixture_meV_per_atom": 79}, "structure": {"cell": {"a": 3.644, "c": 7.758}, "sites": [["Co", "1a", 0, 0, 0], ["Au", "1d", 0.5, 0.5, 0.5], ["Zn", "1c", 0.5, 0.5, 0], ["Zn", "4i", 0, 0.5, 0.251]], "relaxed_in": "r²SCAN", "before_relaxation": {"source": "a calculated one from the Alexandria database", "space_group": "P4/mmm", "cell": {"a": 3.697, "c": 7.774}, "sites": [["Co", "1a", 0, 0, 0], ["Au", "1d", 0.5, 0.5, 0.5], ["Zn", "1c", 0.5, 0.5, 0], ["Zn", "4i", 0, 0.5, 0.2467]]}}, "run_times": {"relaxation_and_ground_state": ["The learned potential PET-OMat, first guess at the structure, which DFT may not use (7 atoms): 11 s on 4 vCPUs (AMD EPYC).", "r²SCAN single point, 11 runs: from 6 s (7 atoms, 294 k-points, light settings) to 24 s (7 atoms, 968 k-points, spin-polarised) on 4 vCPUs (AMD EPYC), summing to 2.6 min.", "r²SCAN single point, 2 runs (14 atoms, spin-polarised): 10 s (192 k-points, light settings) and 15 s (484 k-points) on 16 vCPUs (AMD EPYC).", "r²SCAN relaxation (7 atoms, 384 k-points, spin-polarised, 6 steps): 12 s on 16 vCPUs (AMD EPYC).", "r²SCAN single point with band energies (14 atoms, 484 k-points, bands at 123 k-points, spin-polarised): 28 s on 16 vCPUs (AMD EPYC).", "r²SCAN single point with density of states (14 atoms, 98 k-points, 784-point k-mesh for the density of states, spin-polarised): 13 s on 16 vCPUs (AMD EPYC).", "r²SCAN+SOC single point with density of states (14 atoms, 98 k-points, 784-point k-mesh for the density of states): 54 s on 16 vCPUs (AMD EPYC).", "Together these used 46 vCPU-minutes."]}}